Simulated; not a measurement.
{"formula": "CeCuGe2", "space_group": "Cmcm", "property": "Bader charges", "method": {"name": "r²SCAN, with Bader's analysis of the density", "program": "our DFT code", "known_error": "In our tests on over 100 crystals, our DFT code's and VASP's mean charges of an element differed by 0.01 e in the median, and by about 0.3 e at most, in perchlorates, where our DFT code's match a calculation with all the electrons."}, "notes": ["Sites are numbered by element in the order of the structure's list, and are given only where an element's atoms differ by 0.05 e or more.", "A Bader charge is not an oxidation state: in a salt it's usually smaller, and in an alloy it also counts how the atoms share the space.", "Our own script averages the atoms' charges, and gives any maximum of the density on a bond between two like atoms of a non-metal or metalloid to those atoms.", "Electrons between the atoms, as in an electride, count as an atom's unless the density has a maximum there.", "The remaining notes are on the crystal's structure and ground state.", "r²SCAN leaves the 4f electron of trivalent Ce at the Fermi level, which can make an insulator a metal. A partly filled 4f shell has several states in r²SCAN, and a calculation can end in one that is up to 0.1 eV per atom above the lowest.", "r²SCAN can give a metal moments that are too large, or that the real one lacks, and can choose the wrong order."], "caution": "The crystal's structure or ground state is in some doubt; see the notes after the results.", "structure": {"cell": {"a": 4.356, "b": 16.944, "c": 4.245}, "sites": [["Ce", "4c", 0, 0.1065, 0.25], ["Cu", "4c", 0, 0.3215, 0.25], ["Ge", "4c", 0, 0.4611, 0.25], ["Ge", "4c", 0, 0.7512, 0.25]], "relaxed_in": "r²SCAN", "starting_structure": "a calculated one from the Materials Project"}, "values": {"mean_charges_e": {"Ce": 1.5, "Cu": -0.29, "Ge": -0.6}, "charges_of_unlike_sites_e": {"Ge1": -0.79, "Ge2": -0.42}, "mean_basin_volumes_Å3": {"Ce": 21.5, "Cu": 14.5, "Ge": 21.2}}, "ground_state": {"method": "r²SCAN", "program": "our DFT code", "energy_above_hull_meV_per_atom": 0, "magnetic_order": "ferromagnetic", "kind_of_order_is_decided_in_this_method": false}, "notes_on_the_results": {"notes": ["The remaining notes are on the crystal's structure and ground state.", "One compound that might be among its lowest competing phases, Ce₂CuGe₆ (structure by analogy, space group Cmce, with 36 atoms in its primitive cell), went uncalculated, so the energy above the hull may be too low.", "The magnetic order is undecided, since the lowest states are too close to rank with confidence.", "The magnetic order is in doubt, since the runs that ranked the orders may have filled the orbitals differently."]}, "run_times": {"this_property": ["Our DFT code, r²SCAN single point with Bader charges (8 atoms, 512 k-points, spin-polarised): 51 s on 16 vCPUs (AMD EPYC)."]}}